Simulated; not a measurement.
{"formula": "Ag2Ni(BO3)2", "space_group": "C2/m", "property": "orbital make-up of the electronic states", "method": {"name": "r²SCAN+U (U = 2.4 eV on Ni), with Löwdin's projections of the states", "program": "our DFT code", "known_error": "In our tests on eleven compounds of Cr to Ni, VASP's U, which acts on other orbitals than our DFT code's, gave the d states 1 to 9 points more of the valence edge, in one made the lowest empty state another band's, and moved the d states' centre up by up to 0.4 eV and the anion's p down by up to 0.6 in the five where those were compared, while another choice of orbitals often changes a share by 10 to 60% of itself."}, "notes": ["Our DFT code projects the states on free atoms' orbitals, made orthogonal by Löwdin's method, and our own script averages over energy, so counts and shares are approximate.", "A shell's centre is the mean energy of the middle 80% of its filled states, over all its element's atoms, and its marks are the means around their 10% and 90% points. Its count includes its share of the bonds, so a formally empty shell has one too.", "What a shell has below the lowest energy that is counted, as in the 2s bands of N, O and F, is left out, so its count can be short.", "Energies are from the valence-band top, and states are counted down to −12 eV. A shell may have gaps between its marks, so its centre is a mean and needn't be a level. Weight in a distant band can pull a mark far out, and the centre too.", "The U lowers the filled states of the shell that it acts on and raises the empty ones, so these figures depend on its size.", "The shares of the highest filled and the lowest empty state are means over any states that are degenerate with them. Those within 0.3 eV can differ, since a flatter band nearby can outweigh that state.", "The rest of the states lies in shells that aren't named, such as most elements' outer s, or in no orbital, as between the atoms. Most metals' empty p shells aren't projected on, so their neighbours' counts and shares take in part of that weight.", "The remaining notes are on the crystal's structure and ground state.", "In our tests on oxides of divalent Mn or Ni, the gap in r²SCAN with a U was mostly too narrow, by up to 1.8 eV.", "r²SCAN+U can choose the wrong magnetic order, or give one to a crystal that really has none."], "caution": "The crystal's structure or ground state is in some doubt; see the notes after the results.", "values": {"filled_shells": {"Ag 4d": {"electrons_per_atom": 9.7, "centre_eV": -2.05, "lower_mark_eV": -3.7, "upper_mark_eV": -0.8}, "Ni 3d": {"electrons_per_atom": 8.1, "centre_eV": -2.72, "lower_mark_eV": -5.7, "upper_mark_eV": -1.0}, "B 2p": {"electrons_per_atom": 1.0, "centre_eV": -5.01, "lower_mark_eV": -6.4, "upper_mark_eV": -2.2}, "O 2p": {"electrons_per_atom": 4.9, "centre_eV": -3.52, "lower_mark_eV": -6.6, "upper_mark_eV": -0.7}}, "shares_within_0.3_eV_of_the_valence_band_top_percent": {"O 2p": 63, "Ag 4d": 26, "Ni 3d": 10, "the rest": 1}, "shares_within_0.3_eV_of_the_conduction_band_bottom_percent": {"O 2p": 78, "Ag 4d": 18, "Ni 3d": 3, "the rest": 1}, "shares_of_the_highest_filled_state_percent": {"O 2p": 66, "Ag 4d": 23, "Ni 3d": 11, "the rest": 1}, "shares_of_the_lowest_empty_state_percent": {"O 2p": 92, "Ag 4d": 7, "the rest": 1}}, "structure": {"cell": {"a": 8.589, "b": 5.08, "c": 6.161, "beta": 119.29}, "sites": [["Ag", "4i", 0.2089, 0, 0.6752], ["Ni", "2a", 0, 0, 0], ["B", "4i", 0.4414, 0, 0.2281], ["O", "4i", 0.2686, 0, 0.1645], ["O", "8j", 0.0348, 0.2693, 0.2668]], "relaxed_in": "r²SCAN+U (U = 2.4 eV on Ni)", "starting_structure": "a calculated one from the Open Quantum Materials Database"}, "ground_state": {"method": "r²SCAN+U", "program": "our DFT code", "energy_above_hull_meV_per_atom": 143, "magnetic_order": "antiferromagnetic"}, "notes_on_the_results": {"notes": ["The remaining notes are on the crystal's structure and ground state.", "The electrons with a U may settle in several states, and this is the lowest that a search found in this cell."]}, "run_times": {"this_property": ["Our DFT code, r²SCAN+U single point with density of states (22 atoms, 147 k-points, 1,014-point k-mesh for the density of states, spin-polarised): 1.8 min on 16 vCPUs (AMD EPYC)."]}}